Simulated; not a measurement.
{"formula": "SrCrF5", "space_group": "P2_12_12_1", "property": "relaxed structure and formation energy", "method": {"name": "r²SCAN+U (U = 1 eV on Cr)", "program": "dft", "known_error": "On oxides and halides with a U in our tests, it missed measured formation enthalpies by 0.03 eV per atom and volumes by 1% on average. Its competing phases and elements may have used any of our builds. Put on one zero, their energies agreed within 0.13 meV per atom in nine of ten, but about one magnetic run in fifty ended in another state."}, "notes": ["The hull is built from a list of measured and predicted phases of these elements, in the same method. Most of those were relaxed by a learned potential and then loosely by DFT, which in a few left the potential's cell as it was.", "The energies of the metals with a U, and of O₂, F₂ and Cl₂, each have a shift that is fitted to measured formation enthalpies.", "In our tests on fluorides of Cr and Co, the method favoured the metal's higher valence by about 0.2 eV per metal atom, which bears on the energy above the hull.", "A label such as F1 counts that element's sites, in the structure's order.", "The formation energy is relative to fcc Sr (ferromagnetic in r²SCAN, unlike the real metal; the moments lower that metal by about 8 meV per Sr atom), Cr's fitted energy and F₂'s fitted energy.", "In our tests on five chlorides and bromides, the gap in r²SCAN with a U was up to 1.5 eV too narrow. We have tested no fluoride, whose gap may be several eV too narrow.", "r²SCAN+U can choose the wrong magnetic order, or give one to a crystal that really has none."], "caution": "Some of these results are doubtful; see the notes after them.", "values": {"formation_energy_eV_per_atom": -3.578, "energy_above_hull_meV_per_atom": 0, "band_gap_eV": 4.03, "gap_is_direct": false, "least_direct_gap_eV": 4.05, "density_g_per_cm3": 4.2, "volume_Å3_per_atom": 13.24, "magnetic_order": "antiferromagnetic", "kind_of_order_is_decided_in_this_method": false, "net_moment_μB_per_formula_unit": 0.0, "dimensions_of_bonding": 3, "is_polar": false, "nearest_neighbours_Å": {"Cr–F": 1.87, "Sr–F": 2.4}, "neighbours": {"Sr": "10 F at 2.40 to 3.10 Å [1 more F at 3.32 Å]", "Cr": "6 F at 1.87 to 1.96 Å [CrF₆ octahedron, angles 86 to 94°]", "F1 and F4": "1 Cr at 1.87 to 1.89 Å and 2 Sr at 2.40 to 2.71 Å", "F2": "1 Cr at 1.88 Å and 3 Sr (1 at 2.59, 1 at 2.84 and 1 at 3.10 Å)", "F3": "2 Cr at 1.95 and 1.96 Å (137° apart) and 1 Sr at 2.63 Å", "F5": "1 Cr at 1.89 Å and 2 Sr at 2.48 and 2.84 Å"}, "shortest_distances_of_other_pairs_Å": {"Sr–Cr": 3.39, "Cr–Cr": 3.65}, "lowest_mixture_of_other_formulas": [{"formula": "Sr5Cr3F19", "space_group": "P1", "share_of_atoms": 0.771, "formation_energy_eV_per_atom": -3.725, "structure_is_from": "the Materials Project"}, {"formula": "CrF3", "space_group": "R-3c", "share_of_atoms": 0.229, "formation_energy_eV_per_atom": -3.044, "structure_is_from": "the Materials Project"}], "energy_above_that_mixture_meV_per_atom": -9}, "structure": {"cell": {"a": 4.989, "b": 5.591, "c": 13.292}, "sites": [["Sr", "4a", 0.2437, 0.1558, 0.3412], ["Cr", "4a", 0.1738, 0.8614, 0.5883], ["F", "4a", 0.0068, 0.1236, 0.5244], ["F", "4a", 0.0793, 0.3688, 0.8068], ["F", "4a", 0.0641, 0.1338, 0.9791], ["F", "4a", 0.1219, 0.9328, 0.1691], ["F", "4a", 0.159, 0.3955, 0.1555]], "relaxed_in": "r²SCAN+U (U = 1 eV on Cr)", "before_relaxation": {"source": "a guess, made by putting other elements into another crystal's structure, and relaxing or resizing it with learned potentials", "space_group": "P2_12_12_1", "cell": {"a": 4.951, "b": 5.656, "c": 13.496}, "sites": [["Sr", "4a", 0.2494, 0.1574, 0.3455], ["Cr", "4a", 0.1789, 0.8457, 0.5908], ["F", "4a", 0.0205, 0.1186, 0.534], ["F", "4a", 0.0619, 0.3384, 0.8009], ["F", "4a", 0.0783, 0.1384, 0.977], ["F", "4a", 0.0871, 0.9709, 0.169], ["F", "4a", 0.1686, 0.4297, 0.1454]]}}, "notes_on_the_results": {"notes": ["DFT reaches this structure both by itself and after a learned potential has taken the relaxation's first steps. No distortion of lower symmetry was looked for, except any that an order of spins or orbitals brings, so the crystal may be unstable against one.", "The lowest orders that were compared lie within 1 meV per magnetic atom of each other, so in this method the crystal would order only below about 10 K, if at all, unless other pairs of spins couple more strongly.", "Through its 10 F, Sr shares a face with 1 Cr, edges with 4 Sr and 3 Cr, and corners with 4 Sr and 2 Cr. Through its 6 F, Cr shares a face with 1 Sr, edges with 3 Sr, and corners with 2 Sr and 2 Cr (Cr–F–Cr 137°).", "Another structure of this formula, one from the Materials Project in space group I4/m, lies 15 meV per atom above the crystal.", "The magnetic order is undecided, since the lowest states are too close to rank with confidence.", "The gap depends on the order: in r²SCAN+U and on the same k-points, another state, with a net moment of 1.5 μB per formula unit, has a gap that is 0.31 eV narrower.", "Occupations of the d shells' natural orbitals, out of 1 for each spin, with U = 1 eV on Cr: Cr, majority 0.98 × 2, 0.97, 0.25, 0.23 and minority 0.21, 0.19, 0.09 × 3.", "The band gap is indirect, from the zone-boundary point k = (0.5, 0.5, 0) to a point near k = (0.19, 0, 0.16). The least direct gap lies at the zone-boundary point k = (0.5, 0.5, 0). Here k is in the reciprocal axes of the conventional cell."]}, "run_times": {"relaxation_and_ground_state": ["The learned potential PET-OMat, first guess at the structure, which DFT may not use (28 atoms): 13 s on 4 vCPUs (AMD EPYC).", "r²SCAN+U single point, 10 runs (28 atoms): from 28 s (24 k-points, light settings) to 53 s (24 k-points, spin-polarised) on 4 vCPUs (AMD EPYC), summing to 6.5 min.", "r²SCAN+U single point, 12 runs (spin-polarised): from 15 s (28 atoms, 24 k-points, light settings) to 61 s (28 atoms, 100 k-points) on 16 vCPUs (AMD EPYC), summing to 5.2 min.", "r²SCAN+U relaxation, 2 runs (28 atoms, spin-polarised): 25 s (18 k-points, 5 steps) and 35 s (24 k-points, 7 steps) on 16 vCPUs (AMD EPYC).", "r²SCAN+U single point with band energies, 2 runs (28 atoms, 100 k-points, spin-polarised): 46 s (bands at 33 k-points) and 85 s (bands at 99 k-points) on 16 vCPUs (AMD EPYC).", "Together these used 2.7 vCPU-hours."]}}